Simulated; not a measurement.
{"formula": "CaSe", "space_group": "Fm-3m", "property": "the elastic constants, and the bulk, shear and Young's moduli", "method": {"name": "small strains, starting from the crystal as relaxed in OFR2", "program": "VASP 6.6.1", "run_in": "OFR2", "as_run": ["VASP strained the relaxed crystal, in OFR2."], "in_general": "The cell is strained slightly along each independent direction, its atoms are relaxed, and the elastic constants are read from the stresses, in the ground state's own method and magnetic order. The moduli are Hill's means for a dense polycrystal at 0 K. They say how a perfect crystal gives at first, and nothing of when it yields or breaks. Our DFT code, VASP or ABINIT gives the forces and stresses, and our own scripts fit the constants to them. Outside our DFT code they also relax the atoms, and they correct VASP's stress for its cutoff."}, "notes": ["VASP strained the relaxed crystal, in OFR2."], "structure": {"cell": {"a": 5.866}, "sites": [["Ca", "4a", 0, 0, 0], ["Se", "4b", 0.5, 0.5, 0.5]], "relaxed_in": "OFR2", "starting_structure": "a measured one from the Crystallography Open Database"}, "values": {"bulk_modulus_in_GPa": 55, "shear_modulus_in_GPa": 37, "Young's_modulus_in_GPa": 90}, "notes_on_the_results": {"notes": ["Elastic constants in GPa (atoms relaxed under strains of about 1%): C₁₁ = 124, C₁₂ = 19.7, C₄₄ = 29.1.", "A polycrystal, by Hill's mean: bulk modulus 54.5 GPa, shear modulus 36.9 GPa, Young's modulus 90.3 GPa, Poisson's ratio 0.22."]}, "run_times": {"this_calculation": ["The learned potential PET-OMat, finite-difference Hessian to precondition DFT's relaxation, 2 runs (2 atoms): 1 s each on 4 vCPUs (AMD EPYC).", "VASP, OFR2 relaxation in a fixed cell for the elastic constants, 2 runs (2 atoms, 7×7×7 k-mesh, 1 step): 43 s to 2.6 min each on 4 vCPUs (AMD EPYC).", "Together these used 13 vCPU-minutes."]}}